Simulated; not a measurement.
{"material": "amorphous SiO₂/largely crystalline HfO₂ with an oxide layer of 75% Sn and 25% Mo", "family": "dipole layers between amorphous silica and largely crystalline hafnia", "design": {"dopant": "Sn", "codopant": "Mo", "share": 25}, "added_cations_1e14_per_cm2": {"Mo": 1.81, "Sn": 5.44}, "method": "Learned potentials made this structure. NEP89 quenched the two films, and PET-MAD relaxed them, and then, with every mass set to 25 u, melted the middle of the stack at 5000 K, held it at 3200 K for 4.5 ps, cooled it to 1400 K in 9 ps and then to 100 K, and relaxed it. r²SCAN at 500 eV (PAW, Γ point, dipole correction) then relaxed it for up to 12 steps, towards 0.12 eV/Å. Atoms tagged 0 stayed where the potentials put them, and those tagged 2 moved as one body. The undoped stacks' and crystalline oxides' values were calculated beforehand in the DFT code, with the same PAW files. A threshold shift is the vacuum step of a blank, which is the same stack with a layer of HfO₂, less this stack's.", "check_against_measurements": "This method missed its check: for six elements, differences between mean shifts were 0.32 V off, where 0.25 was allowed and predicting no change gives 0.44. That supports a large change's direction, and not its size. The other quantities are unchecked. No measured shift was compared for Mo. No measured shift was compared for Sn.", "limits": "There is no silicon channel, gate metal or fixed charge, and the layer was put at the interface by hand. The potentials have no explicit long-range electrostatics. PET-MAD's energies favour large dipoles more than r²SCAN's do, so it probably exaggerates differences between layers. The slab's free faces can set its gap. The melt's height is fixed by an assumed volume for each oxide, which the added thickness mostly repeats.", "note": "This is one small glass. Its step scatters from glass to glass by 0.6 to 1.2 V, depending on the layer, so only the mean of many is a prediction. A state's shares are as the DFT code divides it among the atoms, and another division would give other shares.", "zero_of_the_shifts": "The blank only adds HfO₂ to HfO₂, which should shift nothing, yet its vacuum step lies 0.26 ± 0.05 V from that of the stack with no layer, for an unknown cause. So the zero of these shifts is unsure by about that much, and those from the blank were mostly more negative than the measured ones. This layer's mean shift is negative from the blank and positive from the stack with no layer, so the calculation doesn't show which way it moves a threshold.", "threshold_shift_of_all_cells_V": {"mean": -0.128, "standard_error": 0.074, "cells": 120, "mean_from_the_stack_with_no_layer": 0.146}, "r2SCAN": {"vacuum_step_hafnia_less_silica_eV": -0.857, "slab_gap_eV": 1.584, "highest_filled_state_shares": {"O": 0.96, "Si": 0.0, "Hf": 0.02, "Sn": 0.01, "Mo": 0.0}, "lowest_empty_state_shares": {"O": 0.5, "Si": 0.01, "Hf": 0.02, "Sn": 0.36, "Mo": 0.11}, "threshold_shift_V": -0.692, "largest_force_left_eV_per_angstrom": 0.834, "dopants": {"Mo": {"effective_coordination_number": 4.2, "oxygen_bond_angstrom": 1.801, "share_of_its_oxygens_on_Si": 0.0, "share_of_its_oxygens_on_Hf": 0.44}, "Sn": {"effective_coordination_number": 4.55, "oxygen_bond_angstrom": 2.013, "share_of_its_oxygens_on_Si": 0.35, "share_of_its_oxygens_on_Hf": 0.5}}, "Si_O_Si_bridges": 42, "oxygens_on_one_Si": 12, "O_O_bonds": 0}, "structure_from_the_learned_potentials": {"cell_angstrom": [10.5, 10.5, 30.0], "elements": "O O Si O O O O O O O Si O O O Si Si O O Si Si O O Si Si O O Si O Si Si O Si Si Si Si Si O Si Si O Si O Si O O O O O Si O O O O O O Si O O O O O O O Si O O Si O O O O O Hf O O Hf O O O O O Hf Hf Hf O Hf O O O O Hf O O O Hf O O Hf Hf O O O O O O O Hf O O O Hf Hf Hf O O O O O O O O Hf O O O Hf Hf Hf O Hf O Hf O O Hf O O O O Hf Hf Hf O O Sn Sn O Sn O O O Sn O Sn O O Sn Mo O O O O O O O O O Mo O O", "tags": "01011101001011010000100101111100011100000000010100001111011111011111100021121221221111222221221111221121121221112112212122112112122221121122122111111111111111111111111111", "positions_angstrom": [[8.918, 8.432, 8.532], [4.724, 9.533, 12.52], [9.775, 1.052, 7.298], [7.663, 9.835, 10.348], [10.204, 8.607, 10.852], [5.45, 0.889, 11.01], [4.837, 8.443, 8.13], [6.012, 9.324, 18.452], [6.283, 1.078, 8.745], [0.777, 1.049, 6.71], [4.963, 7.395, 14.448], [5.702, 6.305, 5.701], [0.578, 0.486, 11.329], [5.006, 6.59, 10.183], [7.134, 6.383, 6.573], [1.555, 0.508, 12.645], [3.78, 4.45, 5.446], [2.109, 9.531, 5.586], [1.842, 8.138, 6.427], [5.511, 2.351, 8.1], [5.242, 6.699, 15.931], [2.535, 3.349, 7.4], [4.111, 5.93, 6.097], [8.8, 3.353, 10.526], [6.579, 3.515, 7.877], [1.588, 9.634, 13.47], [0.475, 1.48, 10.083], [3.112, 5.802, 11.809], [9.478, 6.634, 14.626], [8.729, 8.586, 10.111], [4.159, 5.885, 7.721], [8.142, 3.76, 7.599], [2.794, 3.078, 8.969], [0.751, 3.209, 13.998], [1.771, 4.983, 11.438], [9.902, 7.151, 11.605], [8.94, 2.442, 6.998], [2.239, 0.499, 6.284], [9.228, 8.556, 6.941], [8.087, 7.658, 6.172], [5.133, 6.892, 8.564], [8.111, 5.044, 6.574], [3.501, 2.99, 6.135], [4.367, 2.756, 9.169], [4.866, 2.257, 6.625], [10.312, 2.843, 10.663], [2.849, 6.98, 5.778], [5.355, 4.313, 11.629], [3.508, 9.333, 8.459], [3.264, 0.193, 7.565], [6.653, 6.576, 8.116], [2.259, 8.384, 7.996], [8.389, 7.14, 10.846], [9.71, 7.353, 13.183], [8.989, 7.614, 15.844], [4.146, 10.462, 11.356], [0.204, 7.961, 6.484], [2.218, 4.214, 10.02], [7.724, 2.069, 10.566], [8.915, 5.677, 21.015], [3.592, 9.704, 10.019], [1.343, 4.091, 12.741], [8.663, 4.085, 9.11], [6.854, 0.731, 10.214], [2.992, 0.898, 11.958], [8.275, 4.146, 11.802], [4.738, 5.835, 11.676], [1.893, 1.781, 9.38], [1.126, 1.688, 13.628], [9.102, 10.183, 6.689], [2.8, 1.732, 5.353], [9.939, 0.973, 8.918], [10.412, 8.024, 24.22], [5.202, 0.178, 21.034], [0.447, 0.982, 18.271], [6.911, 2.776, 24.223], [1.637, 4.879, 20.797], [1.664, 4.07, 24.594], [3.411, 1.301, 22.833], [8.196, 8.01, 20.285], [10.41, 9.276, 22.637], [3.412, 2.775, 24.221], [8.698, 6.839, 17.612], [10.256, 7.72, 20.662], [8.549, 0.134, 20.946], [6.948, 6.235, 20.377], [8.662, 1.631, 24.647], [3.411, 6.552, 22.835], [6.913, 6.551, 22.835], [8.66, 9.32, 24.595], [8.662, 5.439, 23.122], [6.664, 1.455, 18.733], [10.412, 6.554, 22.831], [1.66, 1.629, 24.645], [8.251, 3.883, 15.552], [1.248, 3.889, 18.285], [8.841, 4.967, 17.173], [10.462, 4.505, 19.784], [3.412, 8.025, 24.222], [5.161, 1.629, 24.646], [1.669, 7.453, 21.13], [1.076, 8.399, 16.766], [10.411, 1.302, 22.834], [0.286, 9.287, 19.575], [4.652, 1.584, 14.234], [5.162, 6.879, 24.647], [1.765, 9.766, 18.094], [6.911, 9.275, 22.638], [10.411, 4.026, 22.64], [9.774, 2.732, 20.072], [6.797, 9.546, 20.277], [1.749, 2.194, 17.172], [6.913, 8.024, 24.222], [6.547, 0.426, 15.836], [3.554, 9.019, 16.99], [5.157, 4.07, 24.595], [8.658, 4.071, 24.597], [9.679, 3.246, 14.331], [6.912, 1.302, 22.835], [3.682, 6.875, 19.088], [8.664, 6.879, 24.647], [5.161, 0.189, 23.122], [8.673, 1.976, 16.701], [2.916, 1.169, 18.506], [3.411, 4.025, 22.637], [10.28, 0.85, 20.169], [3.503, 1.031, 20.349], [1.66, 0.189, 23.119], [1.618, 0.813, 21.063], [5.161, 5.439, 23.122], [5.161, 9.319, 24.595], [8.66, 0.19, 23.122], [6.911, 4.024, 22.639], [4.369, 4.592, 18.201], [3.52, 4.793, 19.941], [1.66, 9.32, 24.593], [3.356, 7.691, 14.432], [7.148, 1.197, 12.958], [3.412, 9.274, 22.638], [10.412, 2.775, 24.223], [3.549, 7.978, 20.791], [1.661, 5.44, 23.122], [1.66, 6.879, 24.647], [5.041, 5.503, 21.021], [2.237, 9.082, 15.282], [5.905, 10.47, 13.884], [6.328, 3.329, 16.666], [1.936, 5.53, 16.222], [5.626, 7.938, 20.768], [6.602, 3.48, 14.359], [4.347, 2.871, 20.111], [6.701, 3.104, 12.44], [5.283, 6.583, 13.034], [4.998, 7.755, 17.643], [1.862, 0.384, 16.205], [4.02, 4.319, 14.664], [5.843, 3.336, 18.651], [4.867, 3.017, 15.347], [7.135, 4.408, 19.591], [3.782, 2.547, 16.658], [1.486, 3.461, 15.466], [10.222, 6.537, 18.966], [0.493, 6.004, 11.191], [5.988, 8.668, 14.611], [3.117, 9.518, 19.708], [6.797, 6.767, 18.344], [8.524, 9.936, 17.829], [7.553, 0.741, 17.267], [8.282, 5.558, 14.527], [0.396, 5.947, 14.999]]}, "structure_after_r2SCAN": {"cell_angstrom": [10.5, 10.5, 30.0], "elements": "O O Si O O O O O O O Si O O O Si Si O O Si Si O O Si Si O O Si O Si Si O Si Si Si Si Si O Si Si O Si O Si O O O O O Si O O O O O O Si O O O O O O O Si O O Si O O O O O Hf O O Hf O O O O O Hf Hf Hf O Hf O O O O Hf O O O Hf O O Hf Hf O O O O O O O Hf O O O Hf Hf Hf O O O O O O O O Hf O O O Hf Hf Hf O Hf O Hf O O Hf O O O O Hf Hf Hf O O Sn Sn O Sn O O O Sn O Sn O O Sn Mo O O O O O O O O O Mo O O", "tags": "01011101001011010000100101111100011100000000010100001111011111011111100021121221221111222221221111221121121221112112212122112112122221121122122111111111111111111111111111", "positions_angstrom": [[8.918, 8.432, 8.532], [4.525, 9.879, 12.823], [9.775, 1.052, 7.298], [7.755, 9.873, 10.36], [10.351, 8.648, 10.7], [5.563, 0.802, 11.096], [4.837, 8.443, 8.13], [6.624, 9.441, 18.012], [6.283, 1.078, 8.745], [0.777, 1.049, 6.71], [5.431, 7.431, 14.165], [5.702, 6.305, 5.701], [0.56, 0.465, 11.255], [5.028, 6.603, 10.151], [7.134, 6.383, 6.573], [1.556, 0.513, 12.527], [3.78, 4.45, 5.446], [2.109, 9.531, 5.586], [1.842, 8.138, 6.427], [5.511, 2.351, 8.1], [5.831, 6.78, 15.617], [2.535, 3.349, 7.4], [4.111, 5.93, 6.097], [8.811, 3.362, 10.52], [6.579, 3.515, 7.877], [1.724, 9.604, 13.262], [0.467, 1.503, 10.051], [3.224, 5.808, 11.822], [9.953, 6.936, 14.594], [8.814, 8.629, 10.102], [4.159, 5.885, 7.721], [8.142, 3.76, 7.599], [2.794, 3.078, 8.969], [0.818, 3.192, 13.778], [1.882, 5.037, 11.353], [10.08, 7.253, 11.539], [8.94, 2.442, 6.998], [2.239, 0.499, 6.284], [9.228, 8.556, 6.941], [8.087, 7.658, 6.172], [5.133, 6.892, 8.564], [8.111, 5.044, 6.574], [3.501, 2.99, 6.135], [4.367, 2.756, 9.169], [4.866, 2.257, 6.625], [10.328, 2.86, 10.658], [2.849, 6.98, 5.778], [5.373, 4.26, 11.534], [3.508, 9.333, 8.459], [3.264, 0.193, 7.565], [6.653, 6.576, 8.116], [2.259, 8.384, 7.996], [8.517, 7.222, 10.923], [10.042, 7.559, 13.11], [9.614, 7.952, 15.804], [4.128, 10.572, 11.385], [0.204, 7.961, 6.484], [2.278, 4.28, 9.95], [7.751, 2.088, 10.534], [9.423, 5.796, 20.523], [3.655, 9.728, 10.054], [1.454, 4.046, 12.567], [8.663, 4.085, 9.11], [6.915, 0.747, 10.188], [2.952, 1.067, 11.848], [8.324, 4.187, 11.789], [4.841, 5.798, 11.579], [1.889, 1.8, 9.372], [0.997, 1.627, 13.529], [9.102, 10.183, 6.689], [2.8, 1.732, 5.353], [9.939, 0.973, 8.918], [10.912, 8.141, 23.773], [5.726, 0.293, 20.59], [0.955, 0.949, 17.714], [7.412, 2.894, 23.775], [1.996, 4.937, 20.2], [2.165, 4.187, 24.147], [3.912, 1.418, 22.386], [8.766, 8.082, 19.581], [10.911, 9.393, 22.189], [3.912, 2.892, 23.773], [9.191, 7.195, 17.552], [10.857, 7.916, 20.339], [9.097, 0.242, 20.493], [7.39, 6.321, 19.982], [9.162, 1.748, 24.199], [3.912, 6.669, 22.387], [7.413, 6.668, 22.387], [9.161, 9.437, 24.147], [9.163, 5.556, 22.674], [7.11, 1.51, 18.525], [10.913, 6.671, 22.383], [2.161, 1.746, 24.197], [8.584, 4.173, 15.6], [2.034, 4.398, 17.6], [9.499, 5.179, 17.239], [10.752, 4.765, 19.218], [3.912, 8.142, 23.774], [5.662, 1.746, 24.199], [2.235, 7.491, 20.704], [1.767, 8.412, 16.425], [10.912, 1.42, 22.387], [0.897, 9.439, 19.204], [5.106, 2.335, 13.895], [5.663, 6.996, 24.199], [2.384, 9.782, 17.721], [7.411, 9.392, 22.191], [10.911, 4.143, 22.193], [10.433, 2.853, 19.29], [7.348, 9.699, 19.862], [2.23, 2.101, 16.706], [7.414, 8.141, 23.774], [6.747, 0.527, 15.659], [4.214, 9.228, 16.536], [5.658, 4.187, 24.148], [9.159, 4.188, 24.149], [9.83, 3.474, 14.254], [7.412, 1.419, 22.387], [4.143, 7.02, 18.604], [9.165, 6.996, 24.199], [5.662, 0.306, 22.674], [8.956, 2.12, 16.474], [3.381, 1.269, 18.138], [3.912, 4.142, 22.189], [10.799, 0.965, 19.657], [3.991, 1.127, 19.98], [2.161, 0.306, 22.672], [2.095, 0.924, 20.61], [5.662, 5.556, 22.675], [5.662, 9.436, 24.147], [9.161, 0.307, 22.674], [7.412, 4.141, 22.191], [4.842, 4.616, 17.75], [3.869, 4.982, 19.405], [2.16, 9.437, 24.145], [3.8, 7.6, 14.228], [7.405, 1.38, 12.985], [3.912, 9.391, 22.19], [10.912, 2.892, 23.775], [4.125, 8.039, 20.402], [2.161, 5.557, 22.675], [2.161, 6.996, 24.199], [5.423, 5.684, 20.536], [2.804, 9.125, 14.88], [6.13, 10.642, 13.778], [6.74, 3.436, 16.512], [2.252, 5.332, 15.848], [6.185, 8.068, 20.31], [6.87, 4.088, 14.298], [4.717, 3.016, 19.768], [6.744, 3.223, 12.505], [5.618, 6.55, 12.797], [5.532, 7.898, 17.263], [2.533, 0.48, 15.697], [4.02, 4.883, 14.956], [6.265, 3.39, 18.489], [5.22, 3.556, 15.242], [7.605, 4.455, 19.322], [4.294, 2.552, 16.28], [1.731, 3.461, 15.138], [10.892, 6.835, 18.608], [0.622, 6.068, 11.145], [6.443, 8.728, 14.142], [3.688, 9.601, 19.329], [7.202, 6.775, 17.971], [9.034, 10.124, 17.565], [7.907, 0.815, 17.012], [8.75, 5.882, 14.682], [0.945, 6.234, 14.762]]}, "run_times": ["melt and quench of 2 cells with the learned potential PET-MAD, 64 runs (170 atoms): 3,435 to 5,877 s each on 4 vCPUs (AMD EPYC, Intel Xeon).", "r²SCAN relaxation, 128 runs (170 atoms): 149 to 1,060 s each on 16 vCPUs (AMD EPYC, Intel Xeon).", "HSE06 single point, 3 runs (170 atoms): 478 to 799 s each on 16 vCPUs (AMD EPYC, Intel Xeon)."]}